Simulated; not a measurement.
{"formula": "Ag3Al2F9", "space_group": "R-3c", "property": "orbital make-up of the electronic states", "method": {"name": "r²SCAN, with Löwdin's projections of the states", "program": "our DFT code", "known_error": "In our tests on 61 crystals, our DFT code and VASP agreed within 0.05 eV on a centre and 1 point on a share nine times in ten, but another choice of orbitals often changes a share by 10 to 60% of itself, and typically moves a centre by 0.1 eV, or by 0.3 for an early metal's d and 0.7 for a metal's p."}, "notes": ["Our DFT code projects the states on free atoms' orbitals, made orthogonal by Löwdin's method, and our own script averages over energy, so counts and shares are approximate.", "A shell's centre is the mean energy of the middle 80% of its filled states, over all its element's atoms, and its marks are the means around their 10% and 90% points. Its count includes its share of the bonds, so a formally empty shell has one too.", "What a shell has below the lowest energy that is counted, as in the 2s bands of N, O and F, is left out, so its count can be short.", "Energies are from the valence-band top, and states are counted down to −12 eV. A shell may have gaps between its marks, so its centre is a mean and needn't be a level. Weight in a distant band can pull a mark far out, and the centre too.", "The shares of the highest filled and the lowest empty state are means over any states that are degenerate with them. Those within 0.3 eV can differ, since a flatter band nearby can outweigh that state.", "The remaining notes are on the crystal's structure and ground state.", "r²SCAN puts Cu's and Ag's filled d levels too high, so such a compound's gap is typically 1 to 2 eV too narrow, and can close."], "caution": "Some of these results are doubtful; see the notes after them.", "structure": {"cell": {"a": 9.382, "c": 13.345}, "sites": [["Ag", "18e", 0.3454, 0, 0.25], ["Al", "12c", 0, 0, 0.1502], ["F", "18e", 0.855, 0, 0.25], ["F", "36f", 0.0056, 0.1676, 0.4091]], "relaxed_in": "r²SCAN", "starting_structure": "a calculated one from the Alexandria database"}, "values": {"filled_shells": {"Ag 4d": {"electrons_per_atom": 10.0, "centre_eV": -0.35, "lower_mark_eV": -1.4, "upper_mark_eV": -0.1}, "Al 3p": {"electrons_per_atom": 0.5, "centre_eV": -4.86, "lower_mark_eV": -5.8, "upper_mark_eV": -3.3}, "F 2p": {"electrons_per_atom": 5.7, "centre_eV": -3.66, "lower_mark_eV": -5.7, "upper_mark_eV": -2.1}}, "shares_within_0.3_eV_of_the_valence_band_top_percent": {"Ag 4d": 89, "F 2p": 11}, "shares_within_0.3_eV_of_the_conduction_band_bottom_percent": {"F 2p": 3, "Al 3p": 1, "the rest": 96}, "shares_of_the_highest_filled_state_percent": {"Ag 4d": 84, "F 2p": 15}, "shares_of_the_lowest_empty_state_percent": {"the rest": 100}}, "ground_state": {"method": "r²SCAN", "program": "our DFT code", "energy_above_hull_meV_per_atom": 90, "magnetic_order": "none"}, "notes_on_the_results": {"notes": ["The rest of the states lies in shells that aren't named, such as most elements' outer s, or in no orbital, as between the atoms. At the conduction-band bottom it is so large that the named shells are a poor description. Most metals' empty p shells aren't projected on, so their neighbours' counts and shares take in part of that weight."]}, "run_times": {"this_property": ["Our DFT code, r²SCAN single point with density of states (28 atoms, 4×4×4 k-mesh, 8×8×8 k-mesh for the density of states): 24 s on 16 vCPUs (AMD EPYC)."]}}